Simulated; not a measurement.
{"formula": "SrLaCuTeSe2", "space_group": "Cmcm", "property": "orbital make-up of the electronic states", "method": {"name": "r²SCAN+rVV10, with Löwdin's projections of the states", "program": "our DFT code", "known_error": "In our tests on 61 crystals, our DFT code and VASP agreed within 0.05 eV on a centre and 1 point on a share nine times in ten, but another choice of orbitals often changes a share by 10 to 60% of itself, and typically moves a centre by 0.1 eV, or by 0.3 for an early metal's d and 0.7 for a metal's p."}, "notes": ["Our DFT code projects the states on free atoms' orbitals, made orthogonal by Löwdin's method, and our own script averages over energy, so counts and shares are approximate.", "A shell's centre is the mean energy of the middle 80% of its filled states, over all its element's atoms, and its marks are the means around their 10% and 90% points. Its count includes its share of the bonds, so a formally empty shell has one too.", "Energies are from the valence-band top, and states are counted down to −12 eV, or −17 for La 5d, Te 5s, Te 5p and Se 4p. A shell may have gaps between its marks, so its centre is a mean and needn't be a level. Weight in a distant band can pull a mark far out, and the centre too.", "The shares of the highest filled and the lowest empty state are means over any states that are degenerate with them. Those within 0.3 eV can differ, since a flatter band nearby can outweigh that state.", "The rest of the states lies in shells that aren't named, such as most elements' outer s, or in no orbital, as between the atoms. Most metals' empty p shells aren't projected on, so their neighbours' counts and shares take in part of that weight.", "The empty d shell of Sr is projected on for the shares, and not for the counts.", "The d shells of Sr and La are wide enough to take in part of the neighbours' states, so their weight in the filled states can be too high.", "The f shell of La is empty in the free atom, so its count is mixed in from other states, and its weight in the filled states depends much on the projection.", "These states are calculated without spin–orbit coupling, which would split Se 4p and Te 5p.", "The remaining notes are on the crystal's structure and ground state.", "r²SCAN+rVV10 puts Cu's and Ag's filled d levels too high, so such a compound's gap is typically 0.6 to 1.1 eV too narrow, and can close."], "values": {"filled_shells": {"La 5d": {"electrons_per_atom": 1.9, "centre_eV": null, "lower_mark_eV": null, "upper_mark_eV": -1.0}, "La 4f": {"electrons_per_atom": 0.2, "centre_eV": -1.41, "lower_mark_eV": -3.2, "upper_mark_eV": -0.3}, "Cu 3d": {"electrons_per_atom": 9.8, "centre_eV": -1.89, "lower_mark_eV": -3.0, "upper_mark_eV": -0.7}, "Te 5s": {"electrons_per_atom": 1.7, "centre_eV": -10.81, "lower_mark_eV": -11.1, "upper_mark_eV": -9.4}, "Te 5p": {"electrons_per_atom": 4.9, "centre_eV": -2.39, "lower_mark_eV": -4.1, "upper_mark_eV": -0.6}, "Se 4p": {"electrons_per_atom": 4.9, "centre_eV": -2.46, "lower_mark_eV": -3.8, "upper_mark_eV": -0.9}}, "shares_within_0.3_eV_of_the_valence_band_top_percent": {"Te 5p": 35, "Cu 3d": 33, "Se 4p": 21, "La 4f": 4, "Sr 4d": 3, "La 5d": 3, "the rest": 2}, "shares_within_0.3_eV_of_the_conduction_band_bottom_percent": {"La 5d": 59, "Sr 4d": 25, "Se 4p": 4, "Cu 3d": 3, "La 4f": 2, "Te 5p": 1, "the rest": 5}, "shares_of_the_highest_filled_state_percent": {"Te 5p": 44, "Cu 3d": 29, "Se 4p": 19, "La 4f": 5, "Sr 4d": 3, "the rest": 1}, "shares_of_the_lowest_empty_state_percent": {"La 5d": 59, "Sr 4d": 28, "Cu 3d": 5, "Se 4p": 3, "Te 5p": 1, "the rest": 4}}, "structure": {"cell": {"a": 4.245, "b": 13.887, "c": 11.706}, "sites": [["Sr", "4c", 0, 0.2266, 0.25], ["La", "4a", 0, 0, 0], ["Cu", "4c", 0, 0.5255, 0.25], ["Te", "4c", 0, 0.9103, 0.25], ["Se", "8f", 0, 0.3655, 0.584]], "relaxed_in": "r²SCAN+rVV10", "starting_structure": "a calculated one from the Open Quantum Materials Database"}, "ground_state": {"method": "r²SCAN+rVV10", "program": "our DFT code", "energy_above_hull_meV_per_atom": 55, "magnetic_order": "none"}, "notes_on_the_results": {"notes": ["Part of La 5d lies far down, among the s bands, which pull its lower mark down to −10.6 eV, and can pull its centre too, which comes out at −3.19 eV, so neither is given as a value."]}, "run_times": {"this_property": ["Our DFT code, r²SCAN+rVV10 single point with density of states, 2 runs (12 atoms, 108 k-points, 980-point k-mesh for the density of states): 51 to 52 s each on 16 vCPUs (AMD EPYC).", "Of these, the runs added for the analysis of the shells (methods run: r²SCAN+rVV10) used 14 vCPU-minutes.", "Of these, the runs added for the analysis of the band edges (methods run: r²SCAN+rVV10) used 14 vCPU-minutes.", "A calculation may also rest on runs that weren't added for it."]}}